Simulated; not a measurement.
{"formula": "Ag2CdO4", "space_group": "I4_1/a", "property": "point defect", "of": {"defect": "Co on Cd's site"}, "method": {"name": "r²SCAN supercell at one k-point, searched from several starting structures in PBEsol, corrected for its size, and set against HSE06's band edges", "program": "VASP 6.6.1, with our DFT code for the band edges and the permittivity, and pydefect 0.10.1 for the correction", "known_error": "Twenty-nine levels of Ti to Cu, nearly all in tetrahedral semiconductors, were 0.2 eV from measured ones on average, but both in gaps of over 3.5 eV were 0.8 too high; formation energies were 0.5 eV off for Schottky and Frenkel pairs, nearly all in halides, and a like calculation of neutral oxygen vacancies was 0.8 eV off."}, "notes": ["Charges from +3 to −1 were calculated, in a supercell of 70 atoms whose images lie 10.0 Å apart. There, at one mean-value k-point, away from Γ, VASP relaxed 32 defect structures with PBEsol, and then, with r²SCAN, the best at each charge that the defect held. A relaxation stops, often at its first step in the second functional, once it is predicted to gain under 4 meV more in the first or 8 meV in the second, and that gain is counted. One that runs out of steps may have up to 50 meV left. The size correction (after Kumagai and Oba) uses a static permittivity of 11.9 to 16.8 by axis.", "Only the nearest neighbours are listed, so longer bonds may be left out.", "The remaining notes are on the crystal's structure and ground state.", "The gap of an oxide of Zn, Cd, In or tetravalent Sn in r²SCAN is often half the real one."], "caution": "Some of these results are doubtful; see the notes after them.", "values": {"host_band_gap_eV": 2.15, "stable_charges": [1, 0], "further_charges_may_be_stable": true, "transition_levels": [{"charges": "+1/0", "above_valence_band_eV": 1.34, "below_conduction_band_eV": 0.82}], "formation_energy_with_fermi_level_at_valence_band_top_eV": {"+1": 1.0, "0": 2.34}, "formation_energy_with_fermi_level_in_mid_gap_eV": 2.08, "growth_for_these_energies": {"chemical_potentials_from_elements_at_0_K_eV": {"Co": -3.54, "Cd": -2.38}, "in_equilibrium_with": ["solid AgO from the Materials Project", "solid CdO from the Materials Project", "solid AgCoO₂ from the Materials Project"]}, "unpaired_electrons": {"+1": 4, "0": 3}, "capture_of_a_carrier": {"charge_before": 0, "captures": "hole", "zero_phonon_line_eV": 1.34, "relaxation_energy_eV": 0.2, "mean_phonon_energy_meV": 37, "huang_rhys_factor": 5.6, "classical_barrier_to_nonradiative_capture_eV": 1.56, "emission_peak_if_radiative_eV": 1.13, "emission_width_at_300_K_eV": 0.26}}, "structure": {"origin_choice": 2, "cell": {"a": 5.874, "c": 10.033}, "sites": [["Ag", "8c", 0, 0, 0], ["Cd", "4b", 0, 0.25, 0.625], ["O", "16f", 0.1541, 0.0503, 0.8245]], "relaxed_in": "r²SCAN", "starting_structure": "a guess, made by putting other elements into another crystal's structure, and relaxing or resizing it with learned potentials"}, "ground_state": {"method": "r²SCAN", "program": "our DFT code", "energy_above_hull_meV_per_atom": 0, "magnetic_order": "none"}, "notes_on_the_results": {"notes": ["Aligned by the mean electrostatic potential, HSE06's valence-band top lies 0.87 eV below r²SCAN's, and its conduction-band bottom 0.21 eV above r²SCAN's, whose gap is 1.08 eV with the supercell's settings. Unless it is said below, a deep level stays put while those edges move, so its depth changes by that edge's shift.", "It isn't clear whether one of its orbitals shifts with a band edge from r²SCAN to HSE06, which leaves its level (+2/+1) unsettled.", "At a charge of +1, with four unpaired electrons and 76% of the atoms' spin on one Co, it has 6 O at 2.02 to 2.13 Å, where Cd had 8 O at 2.40 to 2.49 Å (of which 2 O are now 2.85 Å away), and lies 0.4 Å off the site. At a charge of 0, with three unpaired electrons and 87% of the atoms' spin on one Co, it has 6 O at 2.13 to 2.19 Å, where Cd had 8 O at 2.40 to 2.49 Å (of which 2 O are now 2.82 Å away), and lies 0.3 Å off the site. At a charge of +2, with three unpaired electrons and 76% of the atoms' spin on one Co, it has 6 O at 1.92 to 2.11 Å, where Cd had 8 O at 2.40 to 2.49 Å (of which 2 O are now 2.86 Å away), and lies 0.4 Å off the site.", "By these energies the crystal can't form from O₂ at 1000 K and 1 bar (−1.10 eV for O), so the growth that needs the least of that gas is taken, whether or not it is the best.", "At a charge of 0 the defect can capture a hole from the valence-band top, which frees 1.34 eV. The atoms then move, by 1.6 amu^½ Å in mass-weighted distance, and give 0.20 eV to phonons, so the emission peaks at 1.13 eV. Of that relaxation, 0.07 eV is the correction for the cell's size, mostly for the ions' polarisation beyond it. The motion and its forces are only those within the cell. By the forces that set off that motion, the phonons' mean energy is 37 meV, and so the Huang–Rhys factor is 5.6. That makes the band 0.20 eV wide at half its height in the cold, and 0.26 eV at 300 K. The two states' parabolas cross 1.6 eV up, which is the classical barrier to capture without light. Any error in HSE06's gap passes into these energies. Stiff modes rule the phonons' mean energy, so the Huang–Rhys factor is a lower bound. This isn't the light of a transition within Co's own d or f shells, which wasn't calculated. In our tests in GaN, this method's emission peaks were 0.15 to 0.9 eV too low.", "Where Co has a partly filled d or f shell, its levels are less sure, since r²SCAN misplaces such a shell. The spin isn't settled, since with five unpaired electrons the charge of +2 lies only about 0.04 eV higher than with three.", "The energy at a charge of +2 turns on whether one of its orbitals shifts with a band edge from r²SCAN to HSE06, so neither that nor its levels are settled. Whether a charge more positive than +1 is stable isn't known, since that turns on an energy that this method can't give.", "These numbers aren't settled, and are only for information. With the Fermi level at the valence-band top, the formation energy came out at 2.00 eV at a charge of +3 and 0.46 eV at +2. Counted from the valence-band top, the runs put the level (+2/+1) at 0.54 eV."]}, "run_times": {"this_property": ["Our DFT code, r²SCAN single point (14 atoms, 4×4×4 k-mesh): 5 s on 4 vCPUs (AMD EPYC).", "Our DFT code, HSE06 single point with band energies (14 atoms, 5×5×5 k-mesh, bands at 2 k-points): 81 s on 16 vCPUs (AMD EPYC).", "Our DFT code, r²SCAN single point with band energies (14 atoms, 5×5×5 k-mesh, bands at 4 k-points): 9 s on 4 vCPUs (AMD EPYC).", "Our DFT code, r²SCAN DFPT Γ-point phonons, permittivity and Born charges with their ground state (14 atoms, 128 k-points, further k-points of its own for the field's response): 59 s on 16 vCPUs (AMD EPYC).", "pydefect, finite-size charge corrections, 35 runs: 2 to 5 s each on 4 vCPUs, summing to 89 s.", "Its runs, timed or not, include those on the perfect crystal, and any on an element, but not those behind its hull of competing phases."]}}